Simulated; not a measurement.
{"material": "amorphous Hf₀.₅Sc₀.₅O₁.₂₇N₀.₃₂ on GaN", "family": "amorphous insulators on GaN and silicon carbide", "design": {"channel": "GaN", "host": "Sc", "guest": "Hf", "share": 0.5, "nitrogen": 0.2}, "what": "one cell of amorphous Hf₀.₅Sc₀.₅O₁.₂₇N₀.₃₂", "formula": "Hf20Sc20N12O52", "method": "Quenched from the melt with the learned potential PET-MAD, which also gave the vibrations, and relaxed with its cell in r²SCAN (our DFT code). The gap with vibrations is from one snapshot, so its difference from the gap at rest is noisy. A gap is at Γ. It passes over one filled level for every 20 anions, and up to as many empty ones that are spread over fewer than ten atoms. The optical permittivity is from r²SCAN in VASP.", "check_against_measurements": {"summary": "Barriers for holes were compared with 18 photoemission values from three groups, mostly of simple oxides on GaN. A change of insulator within one group's values was 0.63 eV off, against 1.03 eV for predicting no change, but among the metal oxides alone it was hardly better than predicting no change. Barriers for electrons failed the same check (1.6 eV off, no better than no change), and oxynitrides, the interface's own dipole and the other properties are unchecked.", "properties": {"barrier for holes": {"bar": "missed, with an error in a change of 0.63 eV, where 0.5 was allowed and predicting no change gives 1.03", "least_change_taken_as_resolved": "0.65 eV"}}, "failed": {"barrier for electrons": "an error in a change of 1.63 eV, against a bar of 0.50 and 1.60 for predicting no change"}}, "known_limit": "Against 12 measured cases on GaN and SiC, ten of this method's conduction edges were within about 0.8 eV, as often high as low. MgO's was about 3 eV too low, and that of an oxide of Al and Ti 1.5 eV too high. So a change in the barrier for electrons between insulators was no better than predicting none.", "caveats": ["By our own rule, a cell is partly crystallised if its cations' strongest Bragg peak is over half a perfect crystal's. Glassy ones have 0.15 to 0.4 of it, and some lie between.", "The hybrid's gaps of these glasses can miss those of real films by about 2 eV either way. Silica's is 9.9 eV against a measured 8.9 (Afanas'ev and Stesmans, 2000), and MgO's barriers on GaN are 2.3 eV for holes and 0.1 for electrons, against a measured 1.2 and 2.8 (Supardan and colleagues, 2019)."], "quench_ps": 13.8, "partly_crystallised": false, "density_g_cm3": 6.622, "optical_permittivity_zz": 4.658, "gap_ev": {"r2scan": 3.551, "hse06": 4.477, "dielectric_dependent_pbe0": 4.927, "dielectric_dependent_pbe0_with_vibrations": 4.872}, "cations": {"Hf": {"anions_around": 5.9, "median_bond_angstrom": 2.1}, "Sc": {"anions_around": 5.8, "median_bond_angstrom": 2.114}}, "largest_force_left_ev_angstrom": 0.044, "structure_from_learned_potential": {"lattice_angstrom": [[11.086, 0.0, 0.0], [0.0, 11.086, 0.0], [0.0, 0.0, 11.086]], "sites_fractional": [["O", 0.8331, 0.7869, 0.8038], ["Hf", 0.4203, 0.5881, 0.5452], ["Hf", 0.1821, 0.0213, 0.4428], ["Hf", 0.9181, 0.1362, 0.0194], ["O", 0.2418, 0.0797, 0.2686], ["O", 0.3029, 0.8803, 0.4933], ["O", 0.8513, 0.0886, 0.582], ["Hf", 0.4893, 0.8665, 0.0757], ["Hf", 0.8646, 0.476, 0.9257], ["Sc", 0.102, 0.6297, 0.0691], ["O", 0.8461, 0.3709, 0.3915], ["N", 0.936, 0.0625, 0.8472], ["Hf", 0.14, 0.5357, 0.7261], ["Sc", 0.5761, 0.5279, 0.9808], ["O", 0.9015, 0.3004, 0.9043], ["O", 0.5044, 0.5455, 0.153], ["O", 0.1492, 0.7679, 0.2169], ["O", 0.5729, 0.0394, 0.1428], ["Hf", 0.21, 0.8129, 0.6471], ["O", 0.8465, 0.3477, 0.6273], ["Sc", 0.811, 0.7077, 0.1317], ["Hf", 0.8708, 0.2072, 0.743], ["O", 0.7553, 0.1097, 0.3083], ["O", 0.6529, 0.8023, 0.1308], ["N", 0.689, 0.1598, 0.7685], ["Sc", 0.3668, 0.4089, 0.1409], ["O", 0.1149, 0.4387, 0.5591], ["Sc", 0.6728, 0.0886, 0.5913], ["O", 0.8497, 0.9737, 0.0816], ["Hf", 0.6324, 0.508, 0.2678], ["N", 0.4668, 0.1985, 0.8664], ["O", 0.4083, 0.2435, 0.6366], ["Sc", 0.9191, 0.9596, 0.4737], ["N", 0.231, 0.1127, 0.841], ["O", 0.7445, 0.591, 0.007], ["N", 0.0752, 0.934, 0.5717], ["O", 0.7389, 0.1805, 0.0376], ["Hf", 0.3795, 0.0788, 0.7233], ["O", 0.738, 0.3932, 0.1603], ["O", 0.1286, 0.2079, 0.4365], ["N", 0.9699, 0.7563, 0.0499], ["Sc", 0.2216, 0.4745, 0.3826], ["Sc", 0.4725, 0.9346, 0.4297], ["O", 0.0328, 0.9973, 0.3373], ["Sc", 0.2215, 0.2866, 0.6135], ["O", 0.9528, 0.5496, 0.7893], ["Hf", 0.3133, 0.7129, 0.2281], ["O", 0.6759, 0.4442, 0.8399], ["O", 0.6428, 0.8865, 0.3918], ["Hf", 0.149, 0.238, 0.2437], ["O", 0.8551, 0.836, 0.2835], ["N", 0.3397, 0.8859, 0.7743], ["Sc", 0.7233, 0.4074, 0.5144], ["N", 0.7735, 0.5908, 0.5903], ["O", 0.3191, 0.6334, 0.4005], ["O", 0.1687, 0.5932, 0.9028], ["O", 0.549, 0.4689, 0.6324], ["O", 0.536, 0.6627, 0.8593], ["O", 0.0715, 0.3984, 0.3149], ["Hf", 0.3982, 0.1251, 0.1827], ["O", 0.3674, 0.0063, 0.049], ["O", 0.1022, 0.8706, 0.8145], ["O", 0.0758, 0.6827, 0.6268], ["O", 0.2215, 0.3758, 0.7755], ["O", 0.6196, 0.2545, 0.5561], ["Hf", 0.7225, 0.954, 0.2329], ["Sc", 0.5632, 0.3016, 0.732], ["Sc", 0.4592, 0.2782, 0.4524], ["Sc", 0.0161, 0.8919, 0.1854], ["N", 0.2999, 0.6351, 0.6853], ["O", 0.4276, 0.856, 0.2568], ["Hf", 0.5131, 0.8462, 0.7502], ["Sc", 0.3437, 0.6357, 0.8894], ["O", 0.5451, 0.714, 0.6252], ["Hf", 0.2991, 0.2717, 0.9091], ["O", 0.5772, 0.6033, 0.4137], ["Hf", 0.6138, 0.107, 0.9275], ["O", 0.969, 0.5006, 0.0738], ["O", 0.3999, 0.4566, 0.9521], ["O", 0.7866, 0.6044, 0.2846], ["Hf", 0.6457, 0.587, 0.7186], ["Sc", 0.7284, 0.7205, 0.4294], ["O", 0.9843, 0.2389, 0.1594], ["Hf", 0.9001, 0.7011, 0.6633], ["N", 0.3514, 0.7463, 0.0413], ["O", 0.3139, 0.3299, 0.308], ["O", 0.4589, 0.1093, 0.3707], ["O", 0.2421, 0.5415, 0.1879], ["O", 0.2464, 0.0965, 0.6012], ["O", 0.5004, 0.2722, 0.1463], ["Sc", 0.6684, 0.2313, 0.2074], ["O", 0.5947, 0.3586, 0.3577], ["O", 0.0442, 0.2224, 0.6634], ["O", 0.346, 0.4231, 0.5128], ["Sc", 0.0884, 0.0534, 0.7214], ["Sc", 0.2302, 0.9541, 0.9406], ["Hf", 0.9462, 0.8805, 0.9128], ["N", 0.2606, 0.2575, 0.0878], ["N", 0.5237, 0.9812, 0.6273], ["O", 0.8396, 0.814, 0.5376], ["Sc", 0.9859, 0.3204, 0.4999], ["O", 0.0757, 0.9935, 0.0406], ["O", 0.5731, 0.9282, 0.9073], ["Sc", 0.9117, 0.4053, 0.225]]}, "structure_after_r2scan": {"lattice_angstrom": [[11.338, 0.116, 0.324], [0.116, 11.209, -0.063], [0.324, -0.063, 10.802]], "sites_fractional": [["O", 0.845, 0.7824, 0.8136], ["Hf", 0.4224, 0.5876, 0.5349], ["Hf", 0.1767, 0.0213, 0.4448], ["Hf", 0.9148, 0.1379, 0.018], ["O", 0.2427, 0.0768, 0.2679], ["O", 0.2995, 0.8857, 0.496], ["O", 0.826, 0.0758, 0.5828], ["Hf", 0.5043, 0.8692, 0.0737], ["Hf", 0.8474, 0.4682, 0.9382], ["Sc", 0.0979, 0.6246, 0.0767], ["O", 0.8553, 0.3657, 0.3927], ["N", 0.9283, 0.0594, 0.8455], ["Hf", 0.1386, 0.5391, 0.7323], ["Sc", 0.5592, 0.5803, 0.9952], ["O", 0.8897, 0.2987, 0.9098], ["O", 0.4986, 0.5342, 0.1704], ["O", 0.1655, 0.7687, 0.193], ["O", 0.569, 0.0317, 0.1527], ["Hf", 0.2098, 0.8144, 0.6546], ["O", 0.836, 0.3389, 0.6276], ["Sc", 0.8207, 0.7066, 0.1476], ["Hf", 0.8468, 0.194, 0.7371], ["O", 0.7344, 0.1096, 0.3262], ["O", 0.6655, 0.8095, 0.1291], ["N", 0.6775, 0.1956, 0.8007], ["Sc", 0.3783, 0.4055, 0.1276], ["O", 0.1171, 0.4415, 0.5596], ["Sc", 0.6681, 0.0779, 0.511], ["O", 0.8607, 0.9716, 0.0848], ["Hf", 0.6498, 0.51, 0.2512], ["N", 0.4459, 0.192, 0.8522], ["O", 0.3964, 0.2426, 0.6228], ["Sc", 0.9225, 0.9444, 0.4863], ["N", 0.2194, 0.1141, 0.8419], ["O", 0.7216, 0.5789, 0.0667], ["N", 0.0722, 0.9348, 0.5803], ["O", 0.739, 0.1592, 0.0515], ["Hf", 0.3753, 0.0782, 0.7099], ["O", 0.7597, 0.3765, 0.1595], ["O", 0.1266, 0.2099, 0.4366], ["N", 0.9745, 0.7561, 0.0538], ["Sc", 0.229, 0.4721, 0.3771], ["Sc", 0.4659, 0.932, 0.4238], ["O", 0.033, 0.9929, 0.3432], ["Sc", 0.2131, 0.2856, 0.6102], ["O", 0.9533, 0.5405, 0.7996], ["Hf", 0.3242, 0.7038, 0.2187], ["O", 0.6843, 0.4861, 0.8577], ["O", 0.6435, 0.8979, 0.3984], ["Hf", 0.151, 0.2349, 0.241], ["O", 0.8574, 0.8427, 0.284], ["N", 0.3461, 0.8893, 0.7732], ["Sc", 0.7222, 0.3997, 0.5113], ["N", 0.7721, 0.5823, 0.5917], ["O", 0.3185, 0.6325, 0.3973], ["O", 0.1756, 0.602, 0.9083], ["O", 0.5442, 0.4645, 0.6344], ["O", 0.5438, 0.6923, 0.8446], ["O", 0.0813, 0.3987, 0.309], ["Hf", 0.3989, 0.1236, 0.1842], ["O", 0.3711, 0.9993, 0.0516], ["O", 0.1116, 0.8763, 0.821], ["O", 0.0756, 0.6857, 0.6374], ["O", 0.2133, 0.3779, 0.7758], ["O", 0.6166, 0.2477, 0.5455], ["Hf", 0.7274, 0.9552, 0.2279], ["Sc", 0.5482, 0.2923, 0.7232], ["Sc", 0.4587, 0.284, 0.4443], ["Sc", 0.0214, 0.8914, 0.1857], ["N", 0.2999, 0.6388, 0.6838], ["O", 0.4289, 0.8472, 0.2581], ["Hf", 0.5203, 0.858, 0.7423], ["Sc", 0.3472, 0.638, 0.8786], ["O", 0.5526, 0.7224, 0.6067], ["Hf", 0.2852, 0.2657, 0.9025], ["O", 0.576, 0.595, 0.4088], ["Hf", 0.5916, 0.1254, 0.9452], ["O", 0.9578, 0.5107, 0.0796], ["O", 0.4146, 0.4755, 0.944], ["O", 0.7881, 0.6088, 0.3039], ["Hf", 0.6348, 0.5854, 0.7147], ["Sc", 0.713, 0.7137, 0.4523], ["O", 0.9949, 0.2344, 0.1562], ["Hf", 0.8994, 0.6859, 0.6694], ["N", 0.4035, 0.7225, 0.0411], ["O", 0.3269, 0.3208, 0.3024], ["O", 0.4599, 0.1102, 0.3684], ["O", 0.2483, 0.5361, 0.1839], ["O", 0.238, 0.0988, 0.5998], ["O", 0.5128, 0.2533, 0.1101], ["Sc", 0.6659, 0.2323, 0.2099], ["O", 0.599, 0.3603, 0.344], ["O", 0.0342, 0.2238, 0.6632], ["O", 0.3497, 0.4287, 0.5062], ["Sc", 0.0835, 0.0613, 0.7276], ["Sc", 0.2304, 0.9633, 0.943], ["Hf", 0.9489, 0.8801, 0.9171], ["N", 0.2676, 0.2565, 0.0877], ["N", 0.5242, 0.9934, 0.6154], ["O", 0.8427, 0.7984, 0.5427], ["Sc", 0.9872, 0.3276, 0.5078], ["O", 0.0752, 0.9981, 0.0426], ["O", 0.5754, 0.9451, 0.9014], ["Sc", 0.9238, 0.3955, 0.2232]]}, "run_times": ["r²SCAN and HSE06 on the channel's crystal in our DFT code (4 atoms): 11 s on 16 vCPUs (Intel Xeon).", "melt, quench and vibrations of the glass with PET-MAD, 6 runs (104 atoms): 1,824 to 4,767 s each on 4 vCPUs (AMD EPYC).", "r²SCAN relaxation of the glass in our DFT code, 6 runs (104 atoms): 201 to 849 s each on 16 vCPUs (AMD EPYC, Intel Xeon).", "levels of the glass in our DFT code, once with HSE06 and twice with dielectric-dependent PBE0, 6 runs (104 atoms): 426 to 971 s each on 16 vCPUs (AMD EPYC, Intel Xeon).", "melt and quench of the insulator on the channel with PET-MAD, 10 runs (285 atoms): 771 to 1,840 s each on 16 vCPUs (AMD EPYC, Intel Xeon).", "r²SCAN relaxation of the stack in our DFT code, 10 runs (375 atoms): 482 to 1,210 s each on 16 vCPUs (AMD EPYC, Intel Xeon)."]}